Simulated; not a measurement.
{"step": "CH2C* + O* → CHC* + OH*", "face": "Mo(111)", "about": "Part of a network of reactions for the thermal atomic layer deposition of Mo on itself. The slab was cut from the crystal at rev-vdW-DF2's lattice (a = 3.149 Å), and is 9.7 Å thick, with its lowest 50% of atoms held. In rev-vdW-DF2 its surface energy is 8% above that of the lowest face that was tried, (110). In rev-vdW-DF2's tests of this slab with Cl, CO and an adatom, a finer k-mesh than the energies' moved an energy of adsorption by up to 0.03 eV (1.5%), a wider cell (where the site was the same) by 0.010 eV (0.6%), and more held layers by 0.06 eV (3.7%), where the percentages are of those energies' mean size.", "method": "Plane-wave PAW DFT in our DFT code. rev-vdW-DF2 made the structures and vibrations, from starts that learned potentials proposed, and r²SCAN+rVV10, optB88-vdW and RPBE are single points on those structures. optB88-vdW is close kin to rev-vdW-DF2, so their agreement shows little, and RPBE has no dispersion, so it binds large fragments too weakly. A star marks what is adsorbed. Each fragment is alone in its cell on a clean face, where a film that grows is crowded and rough. Energies are electronic, with no zero-point energy unless they say so. The slab is Mo84, with its lowest 42 atoms held, in a cell of 1.20 nm² by 25 Å, with a dipole correction. Its k-mesh is 2×2 shifted for structures and 3×3 shifted for energies, which are extrapolated from a Gaussian smearing of 0.2 eV. Each energy had a search for lower electronic states. rev-vdW-DF2's also tested for a magnet, and the other methods have spin only where it found one. Wavenumbers are with the slab held still, so by the reduced mass the stretch of a bond to one of its atoms is too low, by up to about half where that atom is much the lighter. Reactants and products are each at their lowest found, and apart, from runs that aren't among those timed here. Atoms count as bonded within 1.22 times the sum of their covalent radii plus 0.1 Å, and hollows of different stacking aren't told apart.", "search": "The learned potential PET-MAD began 18 scans and 40 guesses with the bonds half made, and refined the lowest, which it also tried at 24 other places. Another learned potential climbed from 32 copies of the lowest tops. DFT tried 2 of the lowest paths, and a lower one may exist. Moves between sites and conformers are taken to be faster than the step. One calculator jumped between all these structures, which is the likely cause of any warning on its trajectory's energy.", "known_errors": ["Against 15 barriers of small molecules on Ru, Rh, Ir and NiAl, derived from measurements (three are those of functionals that match molecular beams, one of them RPBE), the mean absolute error was 0.41 eV (46% of the mean size) in rev-vdW-DF2, 0.50 (55%) in r²SCAN+rVV10, 0.35 (39%) in optB88-vdW and 0.16 (18%) in RPBE. On average rev-vdW-DF2 put the 7 from the gas 0.56 eV (77%) too low, the 5 splittings on the surface 0.29 eV (31%) too low and the 3 recombinations 0.28 eV (22%) too high. In rev-vdW-DF2, 29 differences between them of over 0.2 eV (0.87 on average) were 58% off, and 86% had the right sign. So rev-vdW-DF2 missed our pass mark (0.2 eV and 25%, with differences under 50% off and 85% right in sign). RPBE met it. Trends between faces are barely tested. No measured case had a halogen, a precursor or a large ligand, or was on Mo or a silicide.", "A random 162 steps were searched again on PET-MAD alone, about three times as hard and from another seed. In rev-vdW-DF2 its top was over 0.1 eV lower (about 14% of a typical barrier) in 24, and that much higher in 11. Only 10 of the lower ones were converged saddles that lead to the products, and those were at most 0.5 eV lower.", "As a test of the program alone, VASP made r²SCAN+rVV10 single points on the same structures for 1099 steps of smaller fragments without spin. Its barriers differed from our DFT code's by a mean 0.004 eV (0.6% of their mean size), and by at most 0.03."], "outcome": "The top is a saddle that was converged on DFT's forces, with a negative curvature along its mode. DFT relaxations from its two sides gave the structures before and after it. Those could stop at 0.05 eV/Å, so either may be a shelf and no true minimum.", "top_above_the_reactants_eV": {"rev-vdW-DF2": 0.92, "r²SCAN+rVV10": 0.89, "optB88-vdW": 1.02, "RPBE": 0.92, "range": "0.13 eV, 14% of their mean size (0.13 eV without RPBE)"}, "reaction_energy_eV": {"rev-vdW-DF2": -0.05, "r²SCAN+rVV10": -0.18, "optB88-vdW": 0.04, "RPBE": -0.1, "range": "0.22 eV, of values near zero (0.22 eV without RPBE)", "signs": "differ"}, "rates": {"about": "By transition-state theory, at kT/h over the highest in free energy of the top and the two sides, with no tunnelling, diffusion or count of equivalent paths. Where two fragments meet, a constant is per site, and is to be multiplied by both coverages. The adsorbate's atoms vibrate harmonically on a rigid slab, with imaginary modes and those under 50 cm⁻¹ raised to that, which understates the entropy of what is loosely bound.", "°C": [200, 300, 400], "forward": {"rev-vdW-DF2_zero_point_change_to_the_top_eV": -0.15, "rev-vdW-DF2_prefactor_over_the_top_at_300_°C_per_s": "4.5e+12", "log10_rate_constant_per_s": {"rev-vdW-DF2": [4.5, 5.9, 6.9], "r²SCAN+rVV10": [4.7, 6.1, 7.1], "optB88-vdW": [3.4, 5.0, 6.2], "RPBE": [4.5, 5.9, 7.0], "range": [1.3, 1.1, 0.9], "range_without_RPBE": [1.3, 1.1, 0.9]}}, "backward": {"rev-vdW-DF2_zero_point_change_to_the_top_eV": -0.11, "rev-vdW-DF2_prefactor_over_the_top_at_300_°C_per_s": "3.1e+12", "log10_rate_constant_per_s": {"rev-vdW-DF2": [3.3, 4.9, 6.1], "r²SCAN+rVV10": [2.2, 4.0, 5.3], "optB88-vdW": [3.2, 4.8, 6.0], "RPBE": [2.9, 4.6, 5.7], "range": [1.1, 0.9, 0.8], "range_without_RPBE": [1.1, 0.9, 0.8]}}}, "in_rev-vdW-DF2": {"apart": {"CH2C*": "C to 4 Mo; C to 1 Mo", "O*": "O to 4 Mo", "CHC*": "C to 4 Mo (×2)", "OH*": "O to 2 Mo"}, "along_the_path": {"before": {"eV_against_the_top_on_the_structures_mesh": -0.47, "parting_C2–H4_Å": 1.14, "forming_H4–O5_Å": 2.33, "bonded": "C to 4 Mo; C to 3 Mo; H to 1 Mo; O to 2 Mo"}, "top": {"eV_against_the_top_on_the_structures_mesh": 0.0, "parting_C2–H4_Å": 1.38, "forming_H4–O5_Å": 1.34, "bonded": "C to 4 Mo; C to 3 Mo; O to 2 Mo"}, "after": {"eV_against_the_top_on_the_structures_mesh": -0.97, "parting_C2–H4_Å": 2.82, "forming_H4–O5_Å": 0.98, "bonded": "C to 4 Mo (×2); O to 2 Mo"}}, "at_the_top": {"bonds_to_the_slab_Å": {"C1–Mo(s)": [2.13, 2.15, 2.21, 2.22], "C2–Mo(s)": [2.37, 2.45, 2.5], "O5–Mo(s)": [2.01, 2.06]}, "own_bonds_Å": {"C1–C2": 1.49, "C2–H3": 1.11, "C2–H4": 1.38}, "bader_charge_e": -2.23, "bader_charges_e": {"C1": -0.93, "C2": -0.61, "H3": 0.03, "H4": 0.33, "O5": -1.05}, "work_function_eV": {"clean": 4.27, "with_it": 4.28}, "d_band_centre_of_the_bonded_atoms_when_clean_eV": -0.17, "largest_move_of_a_slab_atom_Å": 0.23, "wavenumbers_cm-1": "1394i 218 300 322 339 406 493 530 543 661 948 1015 1174 1240 2840", "structure_Å": "C1 0.00 0.00 0.41; C2 1.34 0.28 1.01; H3 1.35 0.70 2.04; H4 1.48 -1.07 1.28; O5 1.05 -2.33 1.19; Mo(s) 0.86 -0.28 -1.60; Mo(s) -1.81 0.24 -0.69; Mo(s) 0.05 2.11 0.03; Mo(s) -0.70 -2.08 0.13; Mo(s) 2.56 1.69 -0.65; Mo(s) 3.28 -0.67 0.06; Mo(s) 1.72 -2.77 -0.66"}}, "run_times": ["a search for a fragment's poses with the learned potential PET-MAD (88 atoms): 113 s on 16 vCPUs (AMD EPYC).", "a search for a step's saddles with the learned potential PET-MAD (89 atoms): 1,259 s on 16 vCPUs (AMD EPYC).", "rev-vdW-DF2 search for a saddle and its ends in our DFT code, with the learned potential PET-MAD choosing the steps (89 atoms): 843 s on 16 vCPUs (AMD EPYC).", "rev-vdW-DF2 relaxation of a slab in our DFT code (84 atoms): 71 s on 16 vCPUs (Intel Xeon).", "rev-vdW-DF2 single point on a slab in our DFT code, with a search for lower electronic states, 3 runs (84 to 89 atoms): 55 to 929 s each on 16 vCPUs (AMD EPYC, Intel Xeon).", "r²SCAN+rVV10 single point on a slab in our DFT code, with a search for lower electronic states, 2 runs (84 to 89 atoms): 183 to 427 s each on 16 vCPUs (AMD EPYC, Intel Xeon).", "optB88-vdW single point on a slab in our DFT code, with a search for lower electronic states, 2 runs (84 to 89 atoms): 81 to 127 s each on 16 vCPUs (AMD EPYC, Intel Xeon).", "RPBE single point on a slab in our DFT code, with a search for lower electronic states, 2 runs (84 to 89 atoms): 97 to 168 s each on 16 vCPUs (AMD EPYC, Intel Xeon).", "searches for saddles and their ends with a learned potential, and not DFT (89 atoms): 18 s on one shared H100.", "rev-vdW-DF2 force constants of an adsorbate by finite differences in our DFT code (89 atoms): 926 s on 16 vCPUs (Intel Xeon)."]}